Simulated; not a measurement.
{"reaction": "[In(H₂O)₆]³⁺ + C₃H₆NO₃⁻ ⇌ [In(C₃H₆NO₃)(H₂O)₄]²⁺ + 2 H₂O", "what": "Binding of C₃H₆NO₃⁻, to give In(III) with 1 × L-serinate, at a net charge of +2", "ligand": {"name": "L-serinate", "as_a_neutral_molecule": "C₃H₇NO₃", "SMILES_without_its_movable_protons,_and_with_its_donors_numbered": "[NH2:1][C@@H](C[O-:4])C([O-:2])=[O:3]"}, "about": "An equilibrium in water at 25 °C and infinite dilution, of the sort that decides what wet etches, cleans and polishes dissolve and keep in solution. A complex here has one central atom, and is given in its lowest form found, with whatever number of bound waters that has. Ions and ligands are crossed to fill series, so many of these species would really precipitate, polymerise or react further, or form too slowly to be seen, and none of that is considered.", "series": ["Binding of C₃H₆NO₃⁻, to give M(III) with 1 × L-serinate, at a net charge of +2", "Binding of L, with a charge of −1, to give In(III) with 1 × L, at a net charge of +2", "Binding of C₃H₆NO₃⁻, to give In(III) with n × L-serinate, at a net charge of +3 − n"], "method": {"solvent": "There are two models of the water, both inside a continuum. The fuller one gives each solute 12 explicit outer waters, beyond any that are bound to its centre. The other has no outer waters. The continuum has no hydrogen bonds, and hydrates small or highly charged ions too weakly, so without outer waters a reaction that neutralises charge is often too favourable by many powers of ten.", "structures": "The learned potential OrbMol-v2, with a cheap continuum and corrections from DFT, searched the number of bound waters, the donors, the protons' places, the shape and the conformation. The lowest forms were then relaxed in B3LYP-D4 by PySCF, in C-PCM water with SMD's radii, with def2-SVP on H to F, def2-TZVP on heavier atoms (less the main groups' f functions), and diffuse functions on N, chalcogens and halogens. They were ranked by their free energy in ωB97M-V, the main method, less 8 kJ/mol for each bound water, which is our estimate of its gain from outer waters. The lowest was given outer waters, as were any close second and any likely form with one or two more bound waters, which may last only among outer ones. The lowest of those was then taken, by that method and the potential's vibrations, or by DFT's own where those were in doubt. It's used in every method. The model with no outer waters uses the form from which that cluster was begun, which needn't be its own lowest. Except under its clusters, a species is described below as it is with no outer waters.", "outer_waters": "The learned potential searched about 250 arrangements of the outer waters on that form, and B3LYP-D4 relaxed the whole of the likeliest cluster in which the solute keeps its protons and ligands. Its vibrations are from one-sided differences of DFT's forces, less the potential's estimate of their anharmonic error. A solute X has the chemical potential of X(H₂O)₁₂, less that of (H₂O)₁₂ at a twelfth of the liquid's concentration. One minimum so stands for the liquid's many arrangements. Bound waters may come off as it relaxes, which leaves more than 12 outer ones, and those further ones are subtracted at water's own chemical potential. The solute's conformation isn't searched again among the waters, so it may keep an inner hydrogen bond that they would really open. A free ligand, or an ion with only water's ligands, usually has the mean of two or three independent searches. Any CCSD(T) value with outer waters is ωB97M-V's, plus what CCSD(T) changes in the reaction without them, in which each proton is for this counted as H₃O⁺ less H₂O. There is none if a species has another form among the waters.", "free_energies": "All methods share the terms for nuclear motion: a rigid rotor with B3LYP-D4's unscaled harmonic vibrations, from differences of its forces, with Grimme's free-rotor entropy for modes under about 100 cm⁻¹. Small imaginary wavenumbers, which waters' nearly free turns often give, count as real. The terms include the spin's multiplicity and the symmetry number, which for a complex and its clusters is that of its donors on the nearest ideal polyhedron, halved if it's chiral and its ligand isn't. A linear complex has the whole molecule's, if that is larger. Other forms, conformers and orbital degeneracy aren't counted. Solutes are at 1 mol/L, and water is the pure liquid.", "energies": "Final energies are single points by PySCF, in the def2-TZVPD basis with density fitting, in SMD's continuum of water at 25 °C, with SMD18's radii for Br and I and at least 2 Å for each metal. Elements past Kr have def2's scalar-relativistic core potentials, and there is no other relativity, no spin–orbit coupling and no counterpoise correction. The second continuum is C-PCM, with 1.2 times the van der Waals radii (1.32 Å for H, and at least 2.4 Å for metals) and no surface tensions. The values in a vacuum are on the same structures. There most ions with two or more negative charges don't bind their last electrons, which only the basis holds in. CCSD(T) is a composite estimate of its basis limit in a vacuum, with ωB97M-V's solvation energy added: Hartree–Fock in quadruple zeta, MP2's correlation extrapolated from triple and quadruple zeta (both by PySCF), and Psi4's DLPNO-CCSD(T) less its local MP2 in triple zeta, with its normal cut-offs, but for a tight one on pairs and looser ones on triples. The bases are jun-cc-pV(n+d)Z for H, B to F and Al to Cl, cc-pwCVnZ for the d block, and aug-cc-pwCVnZ less its highest diffuse shell for the heavier p block, with core potentials from Cu on. The d block's outer cores and the heavier p block's d shells are correlated, and other cores are frozen. On 14 small reactions of ours, the local approximation was 0.014 eV (0.6% of their mean size) from canonical CCSD(T) on average, and at most 0.04 eV (3%), and bound every complex a little too weakly.", "water": "With outer waters, a water molecule's chemical potential is the step from (H₂O)₁₂ to (H₂O)₁₃, by the means of about 16 searches of each. Without them, it's that of one molecule in the continuum, at 55.34 mol/L.", "properties": "Charges, spins and Wiberg's bond orders are of ωB97M-V's orbitals in SMD, in intrinsic atomic orbitals that are built on the free atoms' Hartree–Fock orbitals. The frontier levels are that calculation's too, where the lowest empty one is often a diffuse state, and the dipole is about the centre of mass.", "tests": "Of 464 species that were searched again with twice the starts, 13 came out over 14 kJ/mol lower with outer waters, which is 2.5 powers of ten in a constant, and 13 as much higher. The largest fall was 25 kJ/mol. Of 925 searches of outer waters on ions that had several, 1 ended over 25 kJ/mol above their middle one, or the lower of two. Such a stray is left out, but wouldn't be noticed in a complex with a ligand, which nearly always has only one. In 189 reactions with no outer waters, ωB97M-V/def2-QZVPPD was 2.9 kJ/mol from the main method on average (4.2% of their free energies' mean size). In 189 reactions with no outer waters, ωB97M-V by Psi4 was 0.9 kJ/mol from the main method on average (1.3% of their free energies' mean size).", "runs": "The runs below include those on rival forms, whose warnings needn't apply to the forms that are used."}, "results": [{"model": "with 12 outer waters", "equation": "[In(H₂O)₆]³⁺ + C₃H₆NO₃⁻ ⇌ [In(C₃H₆NO₃)(H₂O)₄]²⁺ + 2 H₂O", "known_error": "Against 553 binding constants that were measured, or follow from measured constants, ωB97M-V's values with 12 outer waters were 2.5 powers of ten off on average (50% of their mean size), with a mean error of +1.8. The other methods' average misses were: PBE0-D3(BJ) 3.3, r²SCAN-D4 2.9, CCSD(T) 2.5 (on 131). Between like-charged cases that differ only in the ion or the ligand, the 2741 changes were off by 67% of their measured mean size, and 92% of the 1754 of a power of ten or more had the right sign. Within one oxidation state, the 2708 changes were off by 67% of their measured mean size, and 92% of the 1736 of a power of ten or more had the right sign. The check of ωB97M-V, whose marks were 2 powers of ten, 50% and 85%, was missed. For the 172 with a ligand that we class, like this one, as binding by two donors, the mean error was +2.3, with a standard deviation of 1.8. For the 51 with this case's charges, the mean error was +0.3, with a standard deviation of 2.1. For the 17 with this ion, the mean error was +0.4, with a standard deviation of 2.4. For the 3 with this ligand, the mean error was +3.3.", "scatter": "Independent searches of one solute's outer waters scatter by about 6 kJ/mol, which here is a standard deviation of about 1.4 in the value.", "log₁₀ K of binding": {"ωB97M-V": 11.1, "PBE0-D3(BJ)": 13.7, "r²SCAN-D4": 12.0, "CCSD(T)": 12.8}, "agreement": "The 4 methods agree in sign, and span 2.6, or 23% of ωB97M-V's value. They share the structures and the model of the water, whose errors aren't in that spread."}, {"model": "with no outer waters", "equation": "[In(H₂O)₆]³⁺ + C₃H₆NO₃⁻ ⇌ [In(C₃H₆NO₃)(H₂O)₄]²⁺ + 2 H₂O", "known_error": "Against 553 binding constants that were measured, or follow from measured constants, ωB97M-V's values with no outer waters were 9.3 powers of ten off on average (185% of their mean size), with a mean error of +9.3. The other methods' average misses were: PBE0-D3(BJ) 10.0, r²SCAN-D4 10.1, LC-ωPBE-D3(BJ) 10.4, CCSD(T) 9.1 (on 188). Between like-charged cases that differ only in the ion or the ligand, the 2741 changes were off by 121% of their measured mean size, and 93% of the 1754 of a power of ten or more had the right sign. Within one oxidation state, the 2708 changes were off by 120% of their measured mean size, and 93% of the 1736 of a power of ten or more had the right sign. The check of ωB97M-V, whose marks were 2 powers of ten, 50% and 85%, was missed. For the 172 with a ligand that we class, like this one, as binding by two donors, the mean error was +9.8, with a standard deviation of 4.6. For the 51 with this case's charges, the mean error was +10.5, with a standard deviation of 5.4. For the 17 with this ion, the mean error was +11.2, with a standard deviation of 5.1. For the 3 with this ligand, the mean error was +8.5.", "log₁₀ K of binding": {"ωB97M-V": 19.0, "PBE0-D3(BJ)": 20.2, "r²SCAN-D4": 19.4, "LC-ωPBE-D3(BJ)": 20.2, "CCSD(T)": 20.7}, "agreement": "The 5 methods agree in sign, and span 1.7, or 9% of ωB97M-V's value. They share the structures and the model of the water, whose errors aren't in that spread.", "in_another_continuum": {"ωB97M-V in C-PCM": 27.7}}], "free_energy's_parts_kJ_per_mol": {"ωB97M-V energy in a vacuum": -1286.5, "ωB97M-V SMD solvation": 1180.1, "B3LYP-D4 nuclear motion, with spin and symmetry": -2.0, "total with no outer waters": -108.4, "ωB97M-V change to the model with outer waters": 45.0, "total with 12 outer waters": -63.4}, "species": [{"species": "[In(H₂O)₆]³⁺", "spin": "singlet", "coordination_number": 6, "shape": "octahedral", "bonds_to_the_centre": [{"donor": "H₂O", "B3LYP-D4_lengths_Å": [2.191, 2.192, 2.193, 2.193, 2.197, 2.199], "ωB97M-V_bond_orders": [0.33, 0.33, 0.33, 0.33, 0.33, 0.33]}], "ωB97M-V_charges_e": {"In": 1.79, "H₂O, on average": 0.2}, "most_positive_proton": {"on": "O", "ωB97M-V_charge_e": 0.451, "B3LYP-D4_bond_length_Å": 0.974}, "ωB97M-V_levels_eV": {"highest filled": -13.05, "lowest empty": -0.287}, "ωB97M-V_dipole_D": 6.04, "ωB97M-V_SMD_solvation_energy_kJ_per_mol": -1974.4, "CCSD_T1_diagnostic": 0.0109, "B3LYP-D4_zero_point_energy_kJ_per_mol": 389.9, "symmetry_number": 24, "searched": {"relaxations by the learned potential": 264, "constitutions ranked by DFT": 9, "forms that DFT began to relax": 6}, "other_forms": [{"form": "[In(H₂O)₇]³⁺", "spin": "singlet", "shape": "capped trigonal prismatic", "donors": {"H₂O": 7}, "free_energy_above_it_with_no_outer_waters_kJ_per_mol": {"ωB97M-V": 15.3, "PBE0-D3(BJ)": 21.7, "r²SCAN-D4": 11.4, "LC-ωPBE-D3(BJ)": 23.9}}, {"form": "[In(H₂O)₈]³⁺", "spin": "singlet", "shape": "square antiprismatic", "donors": {"H₂O": 8}, "free_energy_above_it_with_no_outer_waters_kJ_per_mol": {"ωB97M-V": 23.5, "PBE0-D3(BJ)": 35.5, "r²SCAN-D4": 18.6, "LC-ωPBE-D3(BJ)": 40.1}}], "forms_compared_with_outer_waters": {"about": "Each is from its own search, and as DFT left it. Their free energies are by ωB97M-V and the learned potential's vibrations, and are unsure by about 10 kJ/mol. ", "forms": [{"form": "[In(H₂O)₆]³⁺", "spin": "singlet", "shape": "octahedral", "donors": {"H₂O": 6}, "free_energy_kJ_per_mol": 0}, {"form": "[In(H₂O)₈]³⁺", "spin": "singlet", "shape": "dodecahedral", "donors": {"H₂O": 8}}]}, "its_clusters_with_outer_waters": [{"hydrogen_bonds_given_to_the_outer_waters": 12, "hydrogen_bonds_taken_from_them": 3, "ωB97M-V_charge_on_them_e": 0.91, "B3LYP-D4_bonds_to_the_centre_Å": {"H₂O": [2.196, 2.199, 2.2, 2.203, 2.204, 2.215]}, "ωB97M-V_chemical_potential_less_that_with_no_outer_waters_kJ_per_mol": -68.6}, {"hydrogen_bonds_given_to_the_outer_waters": 12, "hydrogen_bonds_taken_from_them": 2, "ωB97M-V_charge_on_them_e": 0.98, "B3LYP-D4_bonds_to_the_centre_Å": {"H₂O": [2.168, 2.185, 2.198, 2.198, 2.219, 2.233]}, "ωB97M-V_chemical_potential_less_that_with_no_outer_waters_kJ_per_mol": -74.7}]}, {"species": "C₃H₆NO₃⁻", "spin": "singlet", "the_ligands'_movable_protons_are_on": {"alcohol O": 1}, "most_positive_proton": {"on": "O", "ωB97M-V_charge_e": 0.382, "B3LYP-D4_bond_length_Å": 0.977}, "ωB97M-V_most_negative_donor's_charge_e": -0.78, "ωB97M-V_levels_eV": {"highest filled": -9.376, "lowest empty": 1.134}, "ωB97M-V_dipole_D": 9.94, "ωB97M-V_SMD_solvation_energy_kJ_per_mol": -302.2, "CCSD_T1_diagnostic": 0.0147, "B3LYP-D4_zero_point_energy_kJ_per_mol": 261.7, "symmetry_number": 1, "searched": {"relaxations by the learned potential": 352, "constitutions ranked by DFT": 6, "forms that DFT began to relax": 11}, "its_clusters_with_outer_waters": [{"hydrogen_bonds_given_to_the_outer_waters": 1, "hydrogen_bonds_taken_from_them": 7, "ωB97M-V_charge_on_them_e": -0.46, "ωB97M-V_chemical_potential_less_that_with_no_outer_waters_kJ_per_mol": -17.2}, {"hydrogen_bonds_given_to_the_outer_waters": 2, "hydrogen_bonds_taken_from_them": 6, "ωB97M-V_charge_on_them_e": -0.38, "ωB97M-V_chemical_potential_less_that_with_no_outer_waters_kJ_per_mol": -5.8}, {"hydrogen_bonds_given_to_the_outer_waters": 2, "hydrogen_bonds_taken_from_them": 7, "ωB97M-V_charge_on_them_e": -0.45, "ωB97M-V_chemical_potential_less_that_with_no_outer_waters_kJ_per_mol": -11.1}]}, {"species": "[In(C₃H₆NO₃)(H₂O)₄]²⁺", "spin": "singlet", "coordination_number": 6, "shape": "octahedral", "opposite_each_other": ["H₂O and H₂O", "H₂O and amine N of C₃H₆NO₃", "H₂O and carboxyl O of C₃H₆NO₃"], "bonds_to_the_centre": [{"donor": "carboxyl O of C₃H₆NO₃", "B3LYP-D4_lengths_Å": [2.15], "ωB97M-V_bond_orders": [0.39]}, {"donor": "amine N of C₃H₆NO₃", "B3LYP-D4_lengths_Å": [2.239], "ωB97M-V_bond_orders": [0.38]}, {"donor": "H₂O", "B3LYP-D4_lengths_Å": [2.206, 2.214, 2.221, 2.233], "ωB97M-V_bond_orders": [0.32, 0.32, 0.31, 0.3]}], "ωB97M-V_charges_e": {"In": 1.67, "C₃H₆NO₃": -0.36, "H₂O, on average": 0.17}, "the_ligands'_movable_protons_are_on": {"alcohol O": 1}, "most_positive_proton": {"on": "O", "ωB97M-V_charge_e": 0.447, "B3LYP-D4_bond_length_Å": 0.974}, "ωB97M-V_levels_eV": {"highest filled": -10.421, "lowest empty": 0.005}, "ωB97M-V_dipole_D": 22.01, "ωB97M-V_SMD_solvation_energy_kJ_per_mol": -1034.9, "CCSD_T1_diagnostic": 0.0135, "B3LYP-D4_zero_point_energy_kJ_per_mol": 534.4, "symmetry_number": 1, "searched": {"relaxations by the learned potential": 220, "constitutions ranked by DFT": 32, "forms that DFT began to relax": 9}, "other_forms": [{"form": "[In(C₃H₇NO₃)(OH)(H₂O)₄]²⁺", "spin": "singlet", "shape": "octahedral", "donors": {"carboxyl O of C₃H₇NO₃": 1, "OH": 1, "H₂O": 4}, "the_ligands'_movable_protons_are_on": {"amine N": 1, "alcohol O": 1}, "free_energy_above_it_with_no_outer_waters_kJ_per_mol": {"ωB97M-V": 12.0, "PBE0-D3(BJ)": 13.4, "r²SCAN-D4": 3.6, "LC-ωPBE-D3(BJ)": 17.5}}, {"form": "[In(C₃H₆NO₃)(H₂O)₅]²⁺", "spin": "singlet", "shape": "capped octahedral", "donors": {"amine N of C₃H₆NO₃": 1, "carboxyl O of C₃H₆NO₃": 1, "H₂O": 5}, "the_ligands'_movable_protons_are_on": {"alcohol O": 1}, "free_energy_above_it_with_no_outer_waters_kJ_per_mol": {"ωB97M-V": 23.7, "PBE0-D3(BJ)": 31.0, "r²SCAN-D4": 21.3, "LC-ωPBE-D3(BJ)": 33.3}}], "B3LYP-D4_harmonic_wavenumbers_cm⁻¹": "32 56 71 76 91 93 104 114 125 132 134 140 168 182 233 273 278 289 316 338 347 353 371 388 472 474 480 492 495 581 622 639 642 654 668 687 823 853 921 995 1056 1070 1108 1126 1176 1239 1266 1321 1368 1375 1435 1466 1576 1580 1582 1587 1598 1668 3049 3110 3117 3164 3470 3534 3717 3719 3724 3770 3789 3789 3793 3799", "B3LYP-D4_atoms_Å": "In 0.000 0.000 0.000; N -1.753 -1.361 -0.295; C -2.288 -1.778 1.028; C -1.840 -3.183 1.428; O -0.453 -3.192 1.781; C -1.927 -0.764 2.141; O -0.978 0.079 1.914; O -2.549 -0.825 3.205; H -1.522 -2.174 -0.874; H -2.467 -0.837 -0.810; H -3.385 -1.808 0.974; H -2.443 -3.502 2.291; H -2.031 -3.874 0.591; O -1.082 1.830 -0.683; O 1.347 -1.638 0.634; O 1.634 1.354 0.605; O 0.765 -0.082 -2.083; H -0.198 -4.087 2.055; H -0.598 2.386 -1.318; H -1.362 2.423 0.036; H 1.833 -2.058 -0.096; H 0.773 -2.347 1.048; H 1.729 2.164 0.074; H 2.516 0.944 0.641; H 0.491 -0.874 -2.580; H 1.735 -0.043 -2.158", "forms_compared_with_outer_waters": {"about": "Each is from its own search, and as DFT left it. Their free energies are by ωB97M-V and the learned potential's vibrations, and are unsure by about 10 kJ/mol. ", "forms": [{"form": "[In(C₃H₆NO₃)(H₂O)₄]²⁺", "spin": "singlet", "shape": "octahedral", "donors": {"amine N of C₃H₆NO₃": 1, "carboxyl O of C₃H₆NO₃": 1, "H₂O": 4}, "the_ligands'_movable_protons_are_on": {"alcohol O": 1}, "free_energy_kJ_per_mol": 0}, {"form": "[In(C₃H₇NO₃)(OH)(H₂O)₄]²⁺", "spin": "singlet", "shape": "octahedral", "donors": {"carboxyl O of C₃H₇NO₃": 1, "OH": 1, "H₂O": 4}, "the_ligands'_movable_protons_are_on": {"amine N": 1, "alcohol O": 1}, "free_energy_kJ_per_mol": 29}]}, "its_clusters_with_outer_waters": [{"hydrogen_bonds_given_to_the_outer_waters": 8, "hydrogen_bonds_taken_from_them": 2, "ωB97M-V_charge_on_them_e": 0.66, "B3LYP-D4_bonds_to_the_centre_Å": {"carboxyl O of C₃H₆NO₃": [2.195], "amine N of C₃H₆NO₃": [2.27], "H₂O": [2.177, 2.186, 2.195, 2.209]}, "ωB97M-V_chemical_potential_less_that_with_no_outer_waters_kJ_per_mol": -56.0}], "the_first_cluster's_B3LYP-D4_atoms_Å": "In 0.000 0.000 0.000; N -2.023 -0.915 0.474; C -2.081 -1.384 1.876; C -1.970 -2.916 1.968; O -0.856 -3.457 1.268; C -1.043 -0.669 2.764; O -0.153 0.069 2.189; O -1.112 -0.825 3.987; H -2.257 -1.668 -0.179; H -2.713 -0.176 0.317; H -3.058 -1.124 2.313; H -1.893 -3.191 3.030; H -2.898 -3.352 1.567; O -0.893 1.978 -0.262; O 1.096 -1.886 0.347; O 2.035 0.817 -0.109; O -0.363 -0.287 -2.127; H -1.162 -3.768 0.373; H -0.414 2.562 -0.910; H -0.998 2.508 0.586; H 1.578 -2.266 -0.434; H 0.465 -2.565 0.710; H 2.130 1.813 -0.070; H 2.643 0.464 0.616; H -0.258 -1.222 -2.458; H 0.179 0.310 -2.732; O 0.590 3.469 -1.935; H 0.274 4.333 -2.240; H 1.294 3.647 -1.264; O 1.461 3.695 2.590; H 1.678 2.848 3.051; H 1.737 4.428 3.190; O 1.876 1.172 3.575; H 1.077 0.743 3.170; H 1.833 0.977 4.523; O -1.713 -4.129 -1.169; H -1.101 -3.722 -1.829; H -1.714 -5.077 -1.367; O 1.109 1.312 -3.609; H 1.017 2.142 -3.089; H 1.979 0.935 -3.351; O -0.024 -2.827 -2.896; H 0.930 -2.905 -2.642; H -0.073 -3.021 -3.845; O 2.452 -2.650 -1.860; H 3.170 -3.299 -1.824; H 2.858 -1.788 -2.133; O 3.591 -0.016 1.835; H 3.101 0.398 2.588; H 4.454 0.426 1.814; O -1.154 3.403 1.942; H -0.222 3.549 2.249; H -1.574 2.881 2.642; O 2.212 5.738 4.275; H 1.477 6.334 4.490; H 2.896 6.319 3.906; O 2.374 3.448 0.090; H 3.303 3.718 0.027; H 2.087 3.633 1.027; O 3.226 -0.099 -2.431; H 4.166 0.130 -2.485; H 2.907 0.270 -1.573"}], "run_times": ["a search by a learned potential (OrbMol-v2, with a cheap continuum), with single points by B3LYP-D4 in C-PCM water in PySCF, 3 runs (3 to 25 atoms): 18 to 179 s each on 8 vCPUs (AMD EPYC).", "relaxation of the likeliest forms by B3LYP-D4 in C-PCM water, in PySCF, 2 runs (19 to 25 atoms): 99 to 591 s each on 8 vCPUs (AMD EPYC, Intel Xeon).", "a search by a learned potential (OrbMol-v2, with a cheap continuum), with single points and forces by B3LYP-D4 in C-PCM water in PySCF, 2 runs (13 to 25 atoms): 180 to 411 s each on 8 vCPUs (AMD EPYC).", "relaxation of the likeliest forms by B3LYP-D4 in C-PCM water, in PySCF, 3 runs (3 to 13 atoms): 17 to 262 s each on 4 vCPUs (AMD EPYC).", "vibrations by B3LYP-D4 in C-PCM water, in PySCF, 2 runs (3 to 13 atoms): 5 to 291 s each on 4 vCPUs (AMD EPYC).", "def2-TZVPD single points in PySCF, in four functionals in SMD water, and in ωB97M-V also in C-PCM and a vacuum, 11 runs (3 to 26 atoms): 11 to 1,587 s each on 4 vCPUs (AMD EPYC, Intel Xeon).", "vibrations by B3LYP-D4 in C-PCM water, in PySCF, 6 runs (19 to 29 atoms): 238 to 1,623 s each on 16 vCPUs (AMD EPYC, Intel Xeon).", "a search of outer waters by a learned potential (OrbMol-v2, with a cheap continuum), 9 runs (49 to 65 atoms): 512 to 1,057 s each on 32 vCPUs (AMD EPYC, Intel Xeon).", "relaxation with outer waters by B3LYP-D4 in C-PCM water, in PySCF, 8 runs (49 to 62 atoms): 456 to 1,515 s each on 16 vCPUs (AMD EPYC, Intel Xeon).", "def2-TZVPD single points in PySCF, in three functionals in SMD water, 5 runs (49 to 55 atoms): 690 to 1,727 s each on 16 vCPUs (AMD EPYC).", "def2-TZVPD single points in PySCF, in three functionals in SMD water, 4 runs (61 to 65 atoms): 846 to 1,431 s each on 32 vCPUs (AMD EPYC, Intel Xeon).", "vibrations with outer waters by B3LYP-D4 in C-PCM water, in PySCF, 13 runs (49 to 62 atoms): 897 to 2,360 s each on 32 vCPUs (AMD EPYC, Intel Xeon).", "a search by a learned potential (OrbMol-v2, with a cheap continuum), with single points and forces by B3LYP-D4 in C-PCM water in PySCF (32 atoms): 1,055 s on 16 vCPUs (AMD EPYC).", "relaxation of the likeliest forms by B3LYP-D4 in C-PCM water, in PySCF (32 atoms): 1,640 s on 16 vCPUs (AMD EPYC).", "def2-TZVPD single points in PySCF, in four functionals in SMD water, and in ωB97M-V also in C-PCM and a vacuum, 2 runs (29 atoms): 812 to 873 s each on 8 vCPUs (AMD EPYC).", "a search for forms with more bound waters by a learned potential (OrbMol-v2, with a cheap continuum), with single points by B3LYP-D4 in C-PCM water in PySCF (32 atoms): 111 s on 8 vCPUs (Intel Xeon).", "relaxation with outer waters by B3LYP-D4 in C-PCM water, in PySCF (65 atoms): 1,036 s on 32 vCPUs (Intel Xeon)."]}